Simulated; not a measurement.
{"formula": "ZrW2O8", "space_group": "P2_13", "property": "pair of antisites", "of": {"defect": "W and Zr on each other's sites", "charge": 0}, "method": {"name": "r²SCAN supercell, relaxed in a fixed cell", "program": "dft", "known_error": "It wasn't checked against measurement; in our tests larger cells changed it by up to 0.52 eV, and may change it by more where the two atoms aren't neighbours or leave their sites."}, "notes": ["Two nearby atoms of unlike elements, from among W and Zr, were exchanged in a supercell of 88 atoms that repeats every 13.0 Å, and all atoms were relaxed in the fixed cell.", "Only the neutral defect was calculated, though in a crystal with a gap a charged one may cost less.", "An element's sites are numbered in the order in which the structure lists them.", "The values leave out spin–orbit coupling.", "The remaining notes are on the crystal's structure and ground state.", "In a wide-gap oxide of Ti, V, Nb, Ta, Mo or W, the gap in r²SCAN is typically 0 to 15% below the measured edge of absorption, by our tests."], "caution": "The crystal's structure or ground state is in some doubt; see the notes after the results.", "structure": {"cell": {"a": 9.21}, "sites": [["Zr", "4a", 0.2516, 0.2516, 0.2516], ["W", "4a", 0.5914, 0.5914, 0.5914], ["W", "4a", 0.8497, 0.8497, 0.8497], ["O", "4a", 0.484, 0.484, 0.484], ["O", "4a", 0.7409, 0.7409, 0.7409], ["O", "12b", 0.036, 0.8064, 0.8166], ["O", "12b", 0.0442, 0.3036, 0.188]], "relaxed_in": "r²SCAN", "starting_structure": "a measured one from the Crystallography Open Database"}, "values": {"energy_to_exchange_two_nearby_atoms_eV": 2.76}, "ground_state": {"method": "r²SCAN", "program": "dft", "energy_above_hull_meV_per_atom": 47, "magnetic_order": "none"}, "notes_on_the_results": {"notes": ["The cheapest pair is W2–Zr (3.89 Å), whose exchange takes 2.76 eV.", "The mean distance to the atoms that were nearest to each site goes from 1.77 to 1.97 Å with Zr on W2's site (4 O, which end at 1.87 to 2.09 Å) and from 2.08 to 1.91 Å with W on Zr's site (6 O, which end at 1.80 to 2.00 Å).", "The crystal's gap in r²SCAN is 4.16 eV, and the swap leaves 4.0 electrons in it, about 0.5 eV above the valence band, and 2.0 empty states in it, about 3.0 eV above the valence band, and 4.0 empty states in it, about 3.6 eV above the valence band. Further filled levels lie up to about 0.2 eV above the valence band.", "A learned potential (PET-OMat) finds the crystal itself ready to distort, which may be its own error, so DFT started from the undistorted crystal. Other minima weren't looked for, and one may be lower. Also relaxed: W1–Zr (3.77 Å), 0.40 eV higher.", "The remaining notes are on the crystal's structure and ground state.", "Another structure of this formula, one built by analogy with a form of ZrMo₂O₈, in space group C2/m, lies 5 meV per atom below the crystal."]}, "run_times": {"this_property": ["The learned potential PET-OMat, relaxations of a supercell with an antisite pair (88 atoms, 2 defect positions): 90 s on 16 vCPUs (Intel Xeon).", "r²SCAN relaxation in a fixed cell, 3 runs (88 atoms, 4 k-points): from 39 s (6 steps) to 66 s (12 steps) on 16 vCPUs (AMD EPYC), summing to 2.5 min.", "r²SCAN single point, 5 runs (88 atoms): from 29 s to 38 s (both of those: 4 k-points, spin-polarised) on 16 vCPUs (AMD EPYC), summing to 2.8 min.", "r²SCAN single point, 2 runs (44 atoms): 18 s (2×2×2 k-mesh) and 23 s (16 k-points) on 4 vCPUs (AMD EPYC).", "Together these used 1.9 vCPU-hours.", "Its runs, timed or not, include those on the perfect crystal."]}}